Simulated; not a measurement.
{"formula": "C12H19N3O3", "space_group": "P2_1", "property": "Bader charges", "method": {"name": "r²SCAN+rVV10, with Bader's analysis of the density", "program": "our DFT code", "known_error": "In our tests on over 100 crystals, our DFT code's and VASP's mean charges of an element differed by 0.01 e in the median, and by about 0.3 e at most, in perchlorates, where our DFT code's match a calculation with all the electrons."}, "notes": ["Sites are numbered by element in the order of the structure's list, and are given only where an element's atoms differ by 0.05 e or more.", "A Bader charge is not an oxidation state: in a salt it's usually smaller, and in an alloy it also counts how the atoms share the space.", "Our own script averages the atoms' charges, and gives any maximum of the density on a bond between two like atoms of a non-metal or metalloid to those atoms.", "The remaining notes are on the crystal's structure and ground state.", "In a crystal of molecules, the gap in r²SCAN+rVV10 was typically 35 to 45% narrower than by G₀W₀ in our tests."], "structure": {"cell": {"a": 7.967, "b": 6.325, "c": 12.691, "beta": 92.02}, "sites": [["C", "2a", 0.013, 0, 0.3544], ["C", "2a", 0.1208, 0.8053, 0.3749], ["C", "2a", 0.1393, 0.4712, 0.0834], ["C", "2a", 0.1857, 0.2632, 0.1057], ["C", "2a", 0.1931, 0.5681, 0.9924], ["C", "2a", 0.2229, 0.6509, 0.7486], ["C", "2a", 0.2837, 0.8299, 0.3162], ["C", "2a", 0.2826, 0.1523, 0.0355], ["C", "2a", 0.2932, 0.4595, 0.9223], ["C", "2a", 0.3154, 0.7693, 0.6621], ["C", "2a", 0.3357, 0.2494, 0.944], ["C", "2a", 0.3584, 0.5692, 0.827], ["H", "2a", 0.0479, 0.063, 0.6085], ["H", "2a", 0.0616, 0.5573, 0.1373], ["H", "2a", 0.1159, 0.4947, 0.3297], ["H", "2a", 0.1512, 0.8036, 0.4599], ["H", "2a", 0.1382, 0.3267, 0.7397], ["H", "2a", 0.143, 0.767, 0.7866], ["H", "2a", 0.1452, 0.1877, 0.1772], ["H", "2a", 0.1566, 0.7301, 0.9756], ["H", "2a", 0.2427, 0.2182, 0.4713], ["H", "2a", 0.2573, 0.8331, 0.2311], ["H", "2a", 0.3191, -0.0098, 0.0521], ["H", "2a", 0.3497, 0.9746, 0.3392], ["H", "2a", 0.3388, 0.4011, 0.551], ["H", "2a", 0.3665, 0.6955, 0.3334], ["H", "2a", 0.3536, 0.1369, 0.5804], ["H", "2a", 0.4115, 0.162, 0.8894], ["H", "2a", 0.4347, 0.7054, 0.8515], ["H", "2a", 0.4402, 0.4613, 0.7851], ["H", "2a", 0.4567, 0.2368, 0.4776], ["O", "2a", 0.0525, 0.1737, 0.3939], ["O", "2a", 0.35, 0.9587, 0.6805], ["O", "2a", 0.3587, 0.6655, 0.5822], ["N", "2a", 0.0341, 0.6155, 0.3381], ["N", "2a", 0.1213, 0.4751, 0.7102], ["N", "2a", 0.3472, 0.2492, 0.5198]], "relaxed_in": "r²SCAN+rVV10", "starting_structure": "a measured one from the Crystallography Open Database"}, "values": {"mean_charges_e": {"C": 0.31, "H": 0.2, "O": -1.28, "N": -1.23}, "charges_of_unlike_sites_e": {"C1": 1.5, "C2": 0.39, "C3": -0.05, "C4": -0.05, "C5": -0.05, "C6": 0.38, "C7": -0.03, "C8": -0.04, "C9": -0.03, "C10": 1.75, "C11": -0.05, "C12": 0.02, "H1": 0.38, "H2": 0.07, "H3": 0.4, "H4": 0.06, "H5": 0.47, "H6": 0.06, "H7": 0.04, "H8": 0.05, "H9": 0.5, "H10": 0.02, "H11": 0.04, "H12": 0.02, "H13": 0.52, "H14": 0.04, "H15": 0.52, "H16": 0.06, "H17": 0.05, "H18": 0.02, "H19": 0.51, "N1": -1.11, "N2": -1.32, "N3": -1.27}, "mean_basin_volumes_Å3": {"C": 9.3, "H": 5.4, "O": 17.3, "N": 15.0}}, "ground_state": {"method": "r²SCAN+rVV10", "program": "our DFT code", "energy_above_hull_meV_per_atom": 110, "magnetic_order": "none"}, "notes_on_the_results": {"notes": ["The basins leave out 3% of the cell, where the density is under 0.001 electrons per bohr³."]}, "run_times": {"this_property": ["Our DFT code, r²SCAN+rVV10 single point with Bader charges (74 atoms, 72 k-points): 68 s on 16 vCPUs (Intel Xeon)."]}}